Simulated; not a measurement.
{"formula": "CsYTe3O8", "space_group": "R-3", "property": "the band gap in LAK, TASK, mTASK or HLE17, semilocal stand-ins for a hybrid", "method": {"name": "a meta-GGA made for gaps, starting from the crystal as relaxed in r²SCAN", "program": "VASP 6.6.1", "settings": {"functional": "TASK"}, "run_in": "TASK", "in_general": "Each meta-GGA is self-consistent on the ground state's structure and magnetic order, without spin–orbit coupling. Against measured gaps, our mean signed errors for s–p semiconductors and for insulators over 4.5 eV were: TASK +0.1 and −0.5 eV, mTASK +0.4 and +0.5, LAK −0.2 and −2.4, HLE17 −0.3 and −1.7, and r²SCAN −0.6 and −2.5. All were low for oxides with empty d shells, and TASK averaged −0.7 in oxides and fluorides. VASP gives the levels, and our own scripts find the band edges. Any check in GPAW calls Libxc through a wrapper of our own for LAK and HLE17, and makes some of its PAW files afresh."}, "values": {"band_gap_in_TASK_in_eV": 4.51, "excess_of_the_least_direct_gap_over_the_band_gap_in_TASK_in_eV": 0.04}, "structure": {"cell": {"a": 7.341, "c": 29.149}, "sites": [["Cs", "6c", 0, 0, 0.1422], ["Y", "3a", 0, 0, 0], ["Y", "3b", 0, 0, 0.5], ["Te", "18f", 0.0011, 0.4972, 0.9402], ["O", "6c", 0, 0, 0.261], ["O", "6c", 0, 0, 0.383], ["O", "18f", 0.0062, 0.2486, 0.9515], ["O", "18f", 0.0413, 0.5244, 0.1227]], "relaxed_in": "r²SCAN", "starting_structure": "a measured one from the Crystallography Open Database"}, "notes_on_the_results": {"notes": ["Band gap in TASK, by VASP, on the structure that r²SCAN gave: 4.51 eV, indirect, from a point near k = (0, 0.38, 0.58) to a point near k = (0.58, −0.22, 0.37). At their nearest, the two edges' k-points lie 0.29 Å⁻¹ apart. The least direct gap is 4.55 eV, at a point near k = (0.43, −0.14, 0.25). Here k is in the reciprocal axes of the conventional cell.", "Band gap in r²SCAN itself, by our DFT code in the ground state: 3.85 eV, indirect, from a point near k = (0, 0.39, 0.55) to a point near k = (0.65, −0.29, 0.49)."]}, "run_times": {"this_calculation": ["VASP, TASK ground state and band-edge search (26 atoms, 25 k-points): 9.8 min on 16 vCPUs (AMD EPYC)."]}}